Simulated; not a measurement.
{"formula": "NaV4O8", "space_group": "Cm", "property": "relaxed structure and formation energy", "method": {"name": "r²SCAN+U (U = 1 eV on V)", "program": "dft", "known_error": "On oxides and halides with a U in our tests, it missed measured formation enthalpies by 0.03 eV per atom and volumes by 1% on average. Its competing phases and elements may have used any of our builds. Put on one zero, their energies agreed within 0.13 meV per atom in nine of ten, but about one magnetic run in fifty ended in another state."}, "notes": ["A learned potential took the relaxation's first steps, and DFT finished it. No distortion of lower symmetry was looked for, except any that an order of spins or orbitals brings, so the crystal may be unstable against one.", "The hull is built from a list of measured and predicted phases of these elements, in the same method. Most of those were relaxed by a learned potential and then loosely by DFT, which in a few left the potential's cell as it was.", "The energies of the metals with a U, and of O₂, F₂ and Cl₂, each have a shift that is fitted to measured formation enthalpies.", "A label such as V1 counts that element's sites, in the structure's order.", "The formation energy is relative to bcc Na, V's fitted energy and O₂'s fitted energy.", "In our tests on oxides, the gap in r²SCAN with a U missed measured ones by 0.5 eV on average, and was about as often too wide as too narrow.", "r²SCAN+U can choose the wrong magnetic order, or give one to a crystal that really has none."], "caution": "Some of these results are doubtful; see the notes after them.", "structure": {"cell": {"a": 13.757, "b": 3.017, "c": 9.592, "beta": 133.4}, "sites": [["Na", "2a", 0, 0, 0], ["V", "2a", 0.0811, 0, 0.7455], ["V", "2a", 0.2693, 0, 0.4279], ["V", "2a", 0.5841, 0, 0.4281], ["V", "2a", 0.773, 0, 0.1032], ["O", "2a", 0.2161, 0, 0.5591], ["O", "2a", 0.2645, 0, 0.2294], ["O", "2a", 0.2709, 0, 0.9701], ["O", "2a", 0.58, 0, 0.6135], ["O", "2a", 0.5864, 0, 0.8984], ["O", "2a", 0.6276, 0, 0.278], ["O", "2a", 0.8863, 0, 0.5631], ["O", "2a", 0.9597, 0, 0.2854]], "relaxed_in": "r²SCAN+U (U = 1 eV on V)", "before_relaxation": {"source": "a calculated one from the Alexandria database", "space_group": "Cm", "cell": {"a": 13.983, "b": 3.063, "c": 9.783, "beta": 133.22}, "sites": [["Na", "2a", 0, 0, 0], ["V", "2a", 0.0769, 0, 0.7428], ["V", "2a", 0.2651, 0, 0.4214], ["V", "2a", 0.5822, 0, 0.4274], ["V", "2a", 0.7715, 0, 0.1], ["O", "2a", 0.2128, 0, 0.5546], ["O", "2a", 0.263, 0, 0.2257], ["O", "2a", 0.2694, 0, 0.9683], ["O", "2a", 0.5783, 0, 0.6104], ["O", "2a", 0.5846, 0, 0.8976], ["O", "2a", 0.6255, 0, 0.2752], ["O", "2a", 0.8819, 0, 0.5564], ["O", "2a", 0.9585, 0, 0.2835]]}}, "values": {"formation_energy_eV_per_atom": -2.437, "energy_above_hull_meV_per_atom": 47, "band_gap_eV": 0.45, "gap_is_direct": false, "least_direct_gap_eV": 0.5, "density_g_per_cm3": 4.07, "volume_Å3_per_atom": 11.12, "magnetic_order": "ferromagnetic", "kind_of_order_is_decided_in_this_method": true, "net_moment_μB_per_formula_unit": 5.0, "dimensions_of_bonding": 3, "is_polar": true, "nearest_neighbours_Å": {"V–O": 1.82, "Na–O": 2.46}, "neighbours": {"Na": "6 O (5 at 2.46 to 2.66 and 1 at 3.14 Å), 2 Na at 3.02 Å and 1 V at 3.11 Å [3 more O at 3.32 Å]", "V1": "6 O at 1.93 to 2.07 Å [VO₆ octahedron, angles 81 to 100°]", "V2, V3 and V4": "6 O at 1.82 to 2.07 Å [VO₆ octahedron, uneven bonds, angles 80 to 104°]", "O1, O3 and O7": "3 V at 1.84 to 2.00 Å", "O2": "3 V (1 at 1.86 and 2 at 1.99 Å) and 1 Na at 2.66 Å", "O4": "3 V (1 at 1.82 and 2 at 1.96 Å)", "O5 and O6": "3 V at 1.88 to 2.07 Å and 2 Na at 2.46 to 2.50 Å", "O8": "3 V (1 at 1.87 and 2 at 1.96 Å) and 1 Na at 3.14 Å"}, "shortest_distances_of_other_pairs_Å": {"V–V": 2.93}, "lowest_mixture_of_other_formulas": [{"formula": "Na3V5O12", "space_group": "Ia-3d", "share_of_atoms": 0.513, "formation_energy_eV_per_atom": -2.457, "structure_is_from": "Alexandria"}, {"formula": "V3O5", "space_group": "P-1", "share_of_atoms": 0.308, "formation_energy_eV_per_atom": -2.519, "structure_is_from": "the Materials Project"}, {"formula": "V5O9", "space_group": "P-1", "share_of_atoms": 0.179, "formation_energy_eV_per_atom": -2.498}], "energy_above_that_mixture_meV_per_atom": 47}, "notes_on_the_results": {"notes": ["Through its 6 O, Na shares a face with 1 V, edges with 2 Na and 5 V, and corners with 5 V. Through its 6 O, each V shares a face with 0 to 1 Na, edges with 0 to 2 Na and 4 V, and corners with 0 to 2 Na and 4 V (V–O–V 127 to 130°).", "Learned potentials relaxed some other structures of this formula and put them higher, and DFT didn't calculate them, so one may still be lower.", "Occupations of the d shells' natural orbitals, out of 1 for each spin, with U = 1 eV on V: V1, majority 0.96, 0.84, 0.30, 0.24, 0.17 and minority 0.24, 0.22, 0.11, 0.09, 0.07; V2, majority 0.98, 0.38, 0.30, 0.25, 0.22 and minority 0.31, 0.27, 0.18, 0.16, 0.10; V3, majority 0.98, 0.38, 0.37, 0.28, 0.22 and minority 0.30, 0.26, 0.15 × 2, 0.09; V4, majority 0.98, 0.38, 0.30, 0.24, 0.23 and minority 0.31, 0.28, 0.16 × 2, 0.10.", "The electrons with a U may settle in several states, and this is the lowest that a search found in this cell.", "The band gap is indirect, from a point near k = (0.09, 0.31, −0.27) to the zone-boundary point k = (0, 0, 0.5). Both edges of the gap belong to the majority spin. The least direct gap within one spin lies at a point near k = (0, 0.36, 0.5). Here k is in the reciprocal axes of the conventional cell."]}, "run_times": {"relaxation_and_ground_state": ["The learned potential PET-OMat, first guess at the structure, which DFT may not use (13 atoms): 15 s on 4 vCPUs (AMD EPYC).", "r²SCAN+U single point, 16 runs (13 atoms): from 8 s (40 k-points, spin-polarised, light settings) to 48 s (144 k-points, spin-polarised, light settings) on 4 vCPUs, summing to 7.6 min.", "r²SCAN+U single point (13 atoms, 320 k-points, spin-polarised): 4 s on one H100 GPU.", "r²SCAN+U single point, 32 runs (spin-polarised): from 13 s (26 atoms, 72 k-points, light settings) to 79 s (26 atoms, 160 k-points) on 16 vCPUs, summing to 15 min.", "r²SCAN+U search for the lowest filling of the orbitals, 2 runs (13 atoms, 24 k-points, spin-polarised, light settings): 25 s to 1.9 min each on 4 vCPUs.", "r²SCAN+U relaxation (13 atoms, 135 k-points, spin-polarised, 11 steps): 3.4 min on 4 vCPUs (Intel Xeon Platinum 8488C).", "r²SCAN+U relaxation, 6 runs (spin-polarised): from 37 s (13 atoms, 135 k-points, 9 steps) to 12 min (52 atoms, 40 k-points, 12 steps) on 16 vCPUs (Intel Xeon), summing to 20 min.", "r²SCAN+U single point with band energies (13 atoms, 320 k-points, bands at 216 k-points, spin-polarised): 27 s on 16 vCPUs (AMD EPYC).", "r²SCAN+U single point with band energies (13 atoms, 320 k-points, bands at 38 k-points, spin-polarised): 82 s on 4 vCPUs (Intel Xeon 6975P-C).", "Together these used 10 vCPU-hours and 4 s of an H100."]}}